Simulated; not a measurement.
{"formula": "CrF4", "space_group": "C2/c", "property": "orbital make-up of the electronic states", "method": {"name": "r²SCAN+U+rVV10 (U = 1 eV on Cr), with Löwdin's projections of the states", "program": "our DFT code", "known_error": "In our tests on eleven compounds of Cr to Ni, VASP's U, which acts on other orbitals than our DFT code's, gave the d states 1 to 9 points more of the valence edge, in one made the lowest empty state another band's, and moved the d states' centre up by up to 0.4 eV and the anion's p down by up to 0.6 in the five where those were compared, while another choice of orbitals often changes a share by 10 to 60% of itself."}, "notes": ["Our DFT code projects the states on free atoms' orbitals, made orthogonal by Löwdin's method, and our own script averages over energy, so counts and shares are approximate.", "A shell's centre is the mean energy of the middle 80% of its filled states, over all its element's atoms, and its marks are the means around their 10% and 90% points. Its count includes its share of the bonds, so a formally empty shell has one too.", "What a shell has below the lowest energy that is counted, as in the 2s bands of N, O and F, is left out, so its count can be short.", "Energies are from the valence-band top, and states are counted down to −12 eV. A shell may have gaps between its marks, so its centre is a mean and needn't be a level. Weight in a distant band can pull a mark far out, and the centre too.", "The U lowers the filled states of the shell that it acts on and raises the empty ones, so these figures depend on its size.", "The shares of the highest filled and the lowest empty state are means over any states that are degenerate with them. Those within 0.3 eV can differ, since a flatter band nearby can outweigh that state.", "The rest of the states lies in shells that aren't named, such as most elements' outer s, or in no orbital, as between the atoms. Most metals' empty p shells aren't projected on, so their neighbours' counts and shares take in part of that weight.", "The remaining notes are on the crystal's structure and ground state.", "In our tests on five chlorides and bromides, the gap in r²SCAN with a U was up to 1.5 eV too narrow. We have tested no fluoride, whose gap may be several eV too narrow.", "r²SCAN+U+rVV10 can choose the wrong magnetic order, or give one to a crystal that really has none."], "caution": "The crystal's structure or ground state is in some doubt; see the notes after the results.", "structure": {"cell": {"a": 14.182, "b": 9.485, "c": 7.118, "beta": 102.51}, "sites": [["Cr", "8f", 0.0028, 0.2398, 0.4971], ["Cr", "8f", 0.1913, 0.4978, 0.6156], ["F", "4e", 0, 0.3174, 0.25], ["F", "4e", 0, 0.8222, 0.25], ["F", "8f", 0.0664, 0.1008, 0.103], ["F", "8f", 0.0669, 0.4106, 0.6058], ["F", "8f", 0.109, 0.3503, -0.0011], ["F", "8f", 0.1143, 0.1683, 0.5101], ["F", "8f", 0.1855, 0.4298, 0.3617], ["F", "8f", 0.2098, 0.0976, 0.8906], ["F", "8f", 0.2443, 0.346, 0.7133]], "relaxed_in": "r²SCAN+U+rVV10 (U = 1 eV on Cr)", "starting_structure": "a measured one from the Crystallography Open Database"}, "values": {"filled_shells": {"Cr 3d": {"electrons_per_atom": 3.7, "centre_eV": -3.33, "lower_mark_eV": -5.7, "upper_mark_eV": -0.1}, "F 2p": {"electrons_per_atom": 5.5, "centre_eV": -3.33, "lower_mark_eV": -5.4, "upper_mark_eV": -1.7}}, "shares_within_0.3_eV_of_the_valence_band_top_percent": {"Cr 3d": 52, "F 2p": 44, "the rest": 4}, "shares_within_0.3_eV_of_the_conduction_band_bottom_percent": {"Cr 3d": 65, "F 2p": 31, "the rest": 4}, "shares_of_the_highest_filled_state_percent": {"Cr 3d": 51, "F 2p": 46, "the rest": 4}, "shares_of_the_lowest_empty_state_percent": {"Cr 3d": 66, "F 2p": 29, "the rest": 4}}, "ground_state": {"method": "r²SCAN+U+rVV10", "program": "our DFT code", "energy_above_hull_meV_per_atom": 0, "magnetic_order": "antiferromagnetic"}, "notes_on_the_results": {"notes": ["The remaining notes are on the crystal's structure and ground state.", "Its volume ends 6% smaller than in the measured structure from which it began. The calculation leaves out thermal and zero-point expansion.", "The electrons with a U may settle in several states, and this is the lowest that a search found in this cell."]}, "run_times": {"this_property": ["Our DFT code, r²SCAN+U+rVV10 single point with density of states (40 atoms, 4×4×4 k-mesh, 392-point k-mesh for the density of states, spin-polarised): 5.3 min on 16 vCPUs (AMD EPYC)."]}}